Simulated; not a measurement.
{"formula": "BaSn2Bi2", "space_group": "R-3m", "property": "electric field gradients and quadrupole couplings", "method": {"name": "r²SCAN+rVV10", "program": "dft", "known_error": "In our tests on 74 crystals, 83 quadrupole couplings of various elements lay typically 10% from the measured ones, and within 25% four times in five, though small ones can be far off."}, "notes": ["The gradients are for atoms at rest. Vzz is the tensor's principal value of largest size. A coupling is the size of eQVzz/h, for the isotope's tabulated quadrupole moment Q (Stone, IAEA, INDC(NDS)-0833, 2021, and for Bi arXiv:2503.19488). The gradients are calculated with harder PAW data than usual, which can change the gradients at elements other than Bi by about a tenth.", "Spin–orbit coupling is left out, which can move the gradients at and beside Sn and Bi. In our tests it moved some heavy elements' by next to nothing, and Bi's in Bi₂Se₃ by over half."], "caution": "Some of these results are doubtful; see the notes after them.", "structure": {"cell": {"a": 4.642, "c": 28.599}, "sites": [["Ba", "3a", 0, 0, 0], ["Sn", "6c", 0, 0, 0.2023], ["Bi", "6c", 0, 0, 0.4132]], "relaxed_in": "r²SCAN+rVV10", "starting_structure": "a calculated one from the Alexandria database"}, "values": {"sites": {"Ba": {"Vzz_1e21_V_per_m2": -0.34, "asymmetry": 0.0, "isotope": "137Ba", "quadrupole_coupling_size_MHz": 1.94, "highest_NQR_line_MHz": 0.969}, "Sn": {"Vzz_1e21_V_per_m2": -3.27, "asymmetry": 0.0}, "Bi": {"Vzz_1e21_V_per_m2": -22.3, "asymmetry": 0.0, "Vzz_axis": "along c", "isotope": "209Bi", "quadrupole_coupling_size_MHz": 227, "highest_NQR_line_MHz": 37.9}}}, "ground_state": {"method": "r²SCAN+rVV10", "program": "dft", "energy_above_hull_meV_per_atom": 65, "magnetic_order": "none"}, "notes_on_the_results": {"notes": ["By Löwdin's projections, Bi's p orbital along the axis of Vzz holds 1.24 electrons, and the two across it 1.14 each on average. These counts move charge from anions to cations, so they compare only between sites with like neighbours, and to about 0.03 electron. In our tests an imbalance of under 0.2 electron followed the gradient poorly.", "At Ba and Sn, a coarser mesh of k-points may change the gradient by up to a quarter, or by 0.04 × 10²¹ V/m² where it is small.", "The remaining notes are on the crystal's structure and ground state.", "The ground state's bands, in r²SCAN+rVV10, touch or overlap only slightly, and that functional can close a real gap."]}, "run_times": {"this_property": ["r²SCAN+rVV10 single point with electric field gradients, 2 runs (5 atoms, 800 eV cutoff): 21 s (1,323 k-points) and 32 s (2,700 k-points) on 16 vCPUs (AMD EPYC).", "r²SCAN+rVV10 single point (5 atoms, 578 k-points): 17 s on 4 vCPUs (AMD EPYC).", "Together these used 15 vCPU-minutes."]}}